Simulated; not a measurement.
{"formula": "Ce3Pd6Sb5", "space_group": "Pmmn", "property": "magnetic ground state among collinear orders", "method": {"name": "r²SCAN", "program": "dft", "known_error": "On compounds of Ce, Yb and the actinides in our tests, it told rightly whether a magnet has a net moment or is an antiferromagnet in 29 of 41, and gave moments to 30 of 43 that have no magnetic order. Its competing phases and elements may have used any of our builds. Put on one zero, their energies agreed within 0.13 meV per atom in nine of ten, but about one magnetic run in fifty ended in another state."}, "notes": ["The moments are spins alone, and a site's is that within a sphere whose radius is about 0.4 of its atom's shortest bond.", "A label such as Ce1 counts that element's sites, in the structure's order.", "The values with spin–orbit coupling rest on a further run, with no atom moved and the spins started along c. All the others leave it out. A small change in Ce's spin doesn't show that the coupling matters little.", "r²SCAN leaves the 4f electron of trivalent Ce at the Fermi level, which can make an insulator a metal. A partly filled 4f shell has several states in r²SCAN, and a calculation can end in one that is up to 0.1 eV per atom above the lowest.", "r²SCAN can give a metal moments that are too large, or that the real one lacks, and can choose the wrong order.", "The moment on Ce is the spin alone, without the orbital moment, which opposes the spin and is usually larger."], "caution": "Some of these results are doubtful; see the notes after them.", "values": {"magnetic_order": "antiferromagnetic", "net_moment_μB_per_formula_unit": 0.0, "site_moments_μB": {"Ce1": [0.99, -0.99], "Ce2": [0.96, -0.96]}, "with_spin_orbit": {"sizes_of_spin_moments_μB": {"Ce": 0.96}}, "without_it_on_the_same_k_points": {"sizes_of_spin_moments_μB": {"Ce": 0.98}}}, "structure": {"origin_choice": 2, "cell": {"a": 4.469, "b": 13.535, "c": 10.175}, "sites": [["Ce", "2a", 0.25, 0.25, 0.2435], ["Ce", "4e", 0.25, 0.5779, 0.2459], ["Pd", "2b", 0.25, 0.75, 0.0125], ["Pd", "2b", 0.25, 0.75, 0.4808], ["Pd", "4e", 0.25, 0.0887, 0.9931], ["Pd", "4e", 0.25, 0.5681, 0.6054], ["Sb", "2a", 0.25, 0.25, 0.8351], ["Sb", "4e", 0.25, 0.1226, 0.5219], ["Sb", "4e", 0.25, 0.5854, 0.862]], "relaxed_in": "r²SCAN", "starting_structure": "a measured one from the Crystallography Open Database"}, "ground_state": {"method": "r²SCAN", "program": "dft", "energy_above_hull_meV_per_atom": 0}, "notes_on_the_results": {"notes": ["By their coarse meshes of k-points, the list's energies can be several meV off.", "Spins are parallel out to 4.66 Å, and opposed in all of the Ce2–Ce2 pairs at 5.87 Å and in all of the Ce1–Ce2 pairs at 5.93 Å. The spins form alternating (001) layers, 5.0 to 5.2 Å apart.", "This is the lowest state found from 21 collinear starts. The list's distances and energies, per Ce, are from rougher runs with fewer k-points, on the structure to which parallel spins first relaxed. With the full k-points, and relaxed only where that promised a gain, this state lies 38 meV per Ce below parallel spins. Relaxing this order promised next to no gain, so its structure is the one to which the parallel start relaxed. The order that is lowest in the list ends 1.2 meV per Ce above this one. The list leaves out further states, from −5.0 up."]}}